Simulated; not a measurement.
{"material": "P2₁/m MoTe₂(001) on I4/mcm Hf₂Ge(101)", "family": "joints between two conductors", "design": {"substrate": "Hf2Ge", "film": "MoTe2 P2_1/m", "fit": 1}, "method": "One abrupt interface between two stoichiometric slabs in vacuum, at 0 K, with the film strained to the substrate. Indices are on the axes of each space group's standard setting. Each crystal was relaxed beforehand in r²SCAN+rVV10 in VASP. The learned potential PET-MAD ranked its faces and endings, and with D3 chose the arrangement, and but for magnetic metals and some other magnets set the film's thinning and inner displacements and each slab's far face, which DFT holds as they are. r²SCAN+rVV10 in our DFT code (PAW, 480 eV, dipole correction) relaxed up to 6 Å on each side of the interface, and the same atoms of each slab alone, for up to three pairs of endings. The values are those of the pair with the highest work of separation less the cost of its two cuts, which is the potential's less what the bare slabs gain in DFT.", "check_against_measurements": {"summary": "The works were compared with published values for 30 pairs. The 6 pairs of solid elements, whose values rest on estimated surface energies, were 0.27 J/m² off (root mean square), but the 24 of a metal on a carbide, nitride or boride, mostly measured as liquid drops and then raised by 28% (the median by which the solid metals' calculated surface energies exceed their liquids' measured surface tensions), were 1.3 J/m² too high on average, and their differences hardly beat predicting none (1.15 against 1.26 J/m²). The work functions of 41 faces, nearly all of elements, were 0.31 eV off, and 0.11 eV too low on average. Works between other compounds, and the distance, are unchecked. About a fifth of the library was added after this comparison: most of its magnets, ordered alloys and semimetals, every crystal of over 24 atoms, and those with Pr, Nd or a noble gas.", "properties": {"work of separation": {"bar": "missed, with an error in a change of 1.18 J/m², against a bar of 0.45 and 1.44 for predicting no change", "least_change_taken_as_resolved": "1.45 J/m²"}, "contact potential": {"bar": "missed, with an error in a change of 0.41 eV, against a bar of 0.30 and 0.82 for predicting no change", "least_change_taken_as_resolved": "0.45 eV"}}}, "warnings": ["Nothing tests how far the two crystals would react in time, or whether this interface could be grown. Other faces, endings or oxygen contents can give very different values."], "caution": "Some of these results are doubtful; see the notes after them.", "substrate": {"formula": "Hf2Ge", "space_group": "I4/mcm", "lattice_lengths_A": [6.576, 6.576, 5.258], "face": "(101)", "cells_in_the_ending": 1, "outer_planes_before_relaxing": "Hf, Ge at 0.4 Å, Hf at 0.8 Å, Hf at 2.1 Å", "on_the_relaxed_bare_face": "each element's outermost atom lies at a depth of 0.0 Å for Hf and 0.0 Å for Ge", "bare_work_function_eV": 3.57}, "film": {"formula": "MoTe2", "space_group": "P2_1/m", "lattice_lengths_A": [6.331, 3.497, 14.167], "face": "(001)", "cells_in_the_ending": 1, "outer_planes_before_relaxing": "Te, Te at 0.6 Å, Mo₂ at 2.1 Å", "on_the_relaxed_bare_face": "each element's outermost atom lies at a depth of 0.0 Å for Te and 2.0 Å for Mo", "note": "The lattice lengths are the unstrained crystal's, and the bare levels the strained film's.", "bare_work_function_eV": 4.69}, "fit": "5 cells of MoTe₂(001) on 4 of Hf₂Ge(101), with [100] along [010], in 110.7 Å² and 132 atoms; the film is strained by +3.9% and −3.7% in the plane and +0.5% along its normal", "values": {"work_of_separation_J_per_m2": 1.23, "shortest_distance_across_A": 2.8, "contact_potential_eV": 1.12}, "standard_errors": {}, "definitions": {"work_of_separation_J_per_m2": "The energy to part the interface into two relaxed slabs, with the film still strained.", "shortest_distance_across_A": "The shortest distance between an atom of the substrate and one of the film.", "contact_potential_eV": "The film's work function less the substrate's, on the bare faces that join."}, "search": ["the learned potential PET-MAD, with D3's dispersion, relaxed 64 placings of 2 pairs of endings, and has a work of separation of 1.26 J/m² for this one", "Hf₂Ge ends, before relaxing and in one cell of its face, in Hf, Ge at 0.4 Å, Hf at 0.8 Å, Hf at 2.1 Å", "MoTe₂ ends, before relaxing and in one cell of its face, in Te, Te at 0.6 Å, Mo₂ at 2.1 Å"], "other_endings": ["in the same DFT with MoTe₂ ending in another arrangement of the same planes, which ranks 0.00 J/m² behind: contact potential +1.13 eV and work of separation 1.23 J/m², with a bare work function of 4.70 eV for MoTe₂ and Te–Hf nearest across (its joined cell's furthest atom, of Te, moved 0.78 Å; less sure, for a slab that may have changed form)", "another pair of endings ties with the first, in this ranking or in the potential's alone, so its values could have come first"], "bonding": "shortest distance across 2.80 Å (Te–Hf, the film's atom first); contacts within 1.17 times their covalent radii and 0.7 Å of both atoms' shortest: Te–Hf 15.4 per nm² at 2.80–3.37 Å, Te–Ge 1.8 per nm² at 2.98 Å", "structure": {"cell_A": [[-4.048, 5.182, 0.0], [-13.271, -10.365, 0.0], [0.0, 0.0, 38.4]], "symbols": "Hf Ge Hf Hf Ge Hf Hf Ge Hf Hf Ge Hf Hf Ge Hf Hf Ge Hf Hf Ge Hf Hf Ge Hf Hf Ge Hf Hf Ge Hf Hf Ge Hf Hf Ge Hf Hf Ge Hf Hf Ge Hf Hf Ge Hf Hf Ge Hf Hf Ge Hf Hf Ge Hf Hf Ge Hf Hf Ge Hf Hf Ge Hf Hf Ge Hf Hf Ge Hf Hf Ge Hf Te Te Mo Mo Te Te Te Te Mo Mo Te Te Te Te Mo Mo Te Te Te Te Mo Mo Te Te Te Te Mo Mo Te Te Te Te Mo Mo Te Te Te Te Mo Mo Te Te Te Te Mo Mo Te Te Te Te Mo Mo Te Te Te Te Mo Mo Te Te", "substrate_atoms": 72, "positions_from_the_learned_potential_A": [[-6.17, -2.05, 7.27], [-11.55, -4.75, 7.33], [-8.92, -4.07, 7.99], [-8.83, -1.43, 9.13], [-6.14, -0.6, 9.58], [-11.36, -3.4, 9.93], [-8.86, -4.05, 11.23], [-7.45, -1.65, 11.6], [-10.12, -0.85, 12.01], [-11.42, -3.44, 13.27], [-8.74, -2.67, 13.63], [-7.31, -0.26, 14.01], [-10.14, -0.92, 15.27], [-10.04, -3.67, 15.72], [-7.35, -2.87, 16.02], [-7.36, -0.24, 17.2], [-11.35, -4.53, 17.79], [-9.52, -2.3, 18.1], [-4.88, 3.14, 7.27], [-6.21, -4.75, 7.33], [-7.63, 1.11, 7.99], [-3.49, -1.43, 9.13], [-0.8, -0.6, 9.58], [-6.02, -3.4, 9.93], [-7.57, 1.14, 11.23], [-6.15, 3.54, 11.6], [-4.78, -0.85, 12.01], [-6.06, -3.44, 13.22], [-7.42, 2.53, 13.65], [-1.96, -0.26, 14.07], [-4.81, -0.92, 15.3], [-8.76, 1.5, 15.65], [-6.09, 2.29, 16.1], [-2.06, -0.24, 17.45], [-6.07, -4.72, 17.6], [-4.65, -2.38, 18.13], [-12.8, -7.23, 7.27], [-4.91, 0.43, 7.33], [-2.29, 1.11, 7.99], [-15.46, -6.61, 9.13], [-12.77, -5.79, 9.58], [-4.73, 1.79, 9.93], [-2.23, 1.14, 11.23], [-14.08, -6.83, 11.6], [-3.48, 4.33, 12.01], [-4.76, 1.74, 13.26], [-2.11, 2.53, 13.68], [-13.98, -5.42, 14.08], [-3.52, 4.28, 15.42], [-3.42, 1.47, 15.72], [-14.04, -8.02, 16.14], [-13.98, -5.36, 17.38], [-4.74, 0.38, 17.76], [-3.34, 2.77, 18.17], [-11.51, -2.05, 7.27], [-12.84, -9.93, 7.33], [-14.26, -4.07, 7.99], [-10.12, -6.61, 9.13], [-7.43, -5.79, 9.58], [-12.65, -8.58, 9.93], [-14.2, -4.05, 11.23], [-12.79, -1.65, 11.6], [-11.41, -6.04, 12.01], [-12.71, -8.62, 13.29], [-10.05, -7.83, 13.67], [-8.63, -5.44, 14.05], [-11.46, -6.05, 15.39], [-11.36, -8.81, 15.78], [-12.73, -2.8, 16.08], [-8.7, -5.38, 17.49], [-12.68, -9.82, 17.82], [-11.38, -7.33, 18.28], [-15.02, -7.76, 31.13], [-15.72, -4.13, 30.56], [-13.23, -7.31, 29.18], [-16.03, -6.47, 29.0], [-13.55, -9.64, 27.64], [-14.25, -6.0, 27.04], [-15.81, -4.03, 24.2], [-15.15, -7.68, 23.59], [-13.56, -9.68, 22.25], [-14.53, -5.29, 22.2], [-13.16, -7.35, 20.74], [-16.4, -5.86, 20.4], [-4.4, 0.53, 31.13], [-5.1, 4.17, 30.56], [-2.62, 0.99, 29.18], [-5.41, 1.83, 29.0], [-2.93, -1.35, 27.64], [-3.64, 2.29, 27.04], [-5.15, 4.19, 24.16], [-4.44, 0.54, 23.61], [-2.73, -1.27, 22.07], [-4.3, 2.75, 22.05], [-2.49, 1.0, 20.5], [-5.97, 2.7, 19.67], [-7.05, -1.54, 31.13], [-7.76, 2.09, 30.56], [-5.27, -1.09, 29.18], [-8.07, -0.25, 29.0], [-5.59, -3.42, 27.64], [-6.29, 0.22, 27.04], [-7.87, 2.17, 23.84], [-7.18, -1.44, 23.29], [-5.68, -3.56, 21.9], [-6.52, 1.0, 21.88], [-5.14, -1.12, 20.67], [-8.36, 0.23, 19.99], [-9.71, -3.61, 31.13], [-10.41, 0.02, 30.56], [-7.92, -3.16, 29.18], [-10.72, -2.32, 29.0], [-8.24, -5.5, 27.64], [-8.94, -1.85, 27.04], [-10.4, 0.08, 23.96], [-9.76, -3.54, 23.53], [-8.2, -5.55, 22.11], [-9.62, -1.38, 21.83], [-8.02, -3.31, 20.44], [-11.53, -1.66, 19.91], [-12.36, -5.69, 31.13], [-13.07, -2.05, 30.56], [-10.58, -5.23, 29.18], [-13.37, -4.39, 29.0], [-10.89, -7.57, 27.64], [-11.6, -3.93, 27.04], [-13.05, -1.99, 24.09], [-12.29, -5.62, 23.67], [-10.83, -7.69, 22.2], [-12.08, -3.34, 21.98], [-10.59, -5.39, 20.66], [-13.84, -3.88, 20.01]], "relaxed_positions_A": [[-6.17, -2.05, 7.27], [-11.55, -4.75, 7.33], [-8.92, -4.07, 7.99], [-8.83, -1.43, 9.13], [-6.14, -0.6, 9.58], [-11.36, -3.4, 9.93], [-8.86, -4.05, 11.23], [-7.45, -1.65, 11.6], [-10.12, -0.85, 12.01], [-11.42, -3.44, 13.28], [-8.75, -2.68, 13.64], [-7.33, -0.27, 14.03], [-10.17, -0.96, 15.29], [-10.07, -3.7, 15.72], [-7.37, -2.91, 16.04], [-7.38, -0.28, 17.2], [-11.37, -4.57, 17.78], [-9.51, -2.34, 18.13], [-4.88, 3.14, 7.27], [-6.21, -4.75, 7.33], [-7.63, 1.11, 7.99], [-3.49, -1.43, 9.13], [-0.8, -0.6, 9.58], [-6.02, -3.4, 9.93], [-7.57, 1.14, 11.23], [-6.15, 3.54, 11.6], [-4.78, -0.85, 12.01], [-6.07, -3.44, 13.24], [-7.44, 2.51, 13.67], [-1.97, -0.27, 14.07], [-4.83, -0.95, 15.34], [-8.77, 1.47, 15.67], [-6.09, 2.26, 16.12], [-2.06, -0.27, 17.5], [-6.1, -4.75, 17.64], [-4.64, -2.42, 18.14], [-12.8, -7.23, 7.27], [-4.91, 0.43, 7.33], [-2.29, 1.11, 7.99], [-15.46, -6.61, 9.13], [-12.77, -5.79, 9.58], [-4.73, 1.79, 9.93], [-2.23, 1.14, 11.23], [-14.08, -6.83, 11.6], [-3.48, 4.33, 12.01], [-4.76, 1.74, 13.28], [-2.11, 2.52, 13.7], [-13.99, -5.44, 14.09], [-3.54, 4.24, 15.43], [-3.43, 1.43, 15.76], [-14.04, -8.04, 16.15], [-14.0, -5.37, 17.44], [-4.76, 0.39, 17.78], [-3.32, 2.76, 18.22], [-11.51, -2.05, 7.27], [-12.84, -9.93, 7.33], [-14.26, -4.07, 7.99], [-10.12, -6.61, 9.13], [-7.43, -5.79, 9.58], [-12.65, -8.58, 9.93], [-14.2, -4.05, 11.23], [-12.79, -1.65, 11.6], [-11.41, -6.04, 12.01], [-12.72, -8.62, 13.31], [-10.06, -7.84, 13.68], [-8.64, -5.46, 14.06], [-11.48, -6.09, 15.41], [-11.38, -8.86, 15.8], [-12.73, -2.84, 16.09], [-8.69, -5.42, 17.44], [-12.71, -9.83, 17.83], [-11.36, -7.39, 18.28], [-14.94, -7.79, 31.27], [-15.65, -4.15, 30.69], [-13.16, -7.33, 29.31], [-15.95, -6.49, 29.14], [-13.48, -9.67, 27.78], [-14.18, -6.03, 27.18], [-15.72, -4.01, 24.27], [-15.1, -7.67, 23.61], [-13.44, -9.61, 22.28], [-14.46, -5.27, 22.25], [-13.11, -7.33, 20.76], [-16.31, -5.91, 20.49], [-4.33, 0.51, 31.27], [-5.03, 4.14, 30.69], [-2.54, 0.96, 29.31], [-5.34, 1.8, 29.14], [-2.86, -1.38, 27.78], [-3.56, 2.27, 27.18], [-5.13, 4.24, 24.18], [-4.38, 0.54, 23.61], [-2.68, -1.23, 22.09], [-4.29, 2.78, 22.1], [-2.36, 0.95, 20.43], [-5.91, 2.7, 19.77], [-6.98, -1.57, 31.27], [-7.68, 2.07, 30.69], [-5.2, -1.11, 29.31], [-7.99, -0.27, 29.14], [-5.51, -3.45, 27.78], [-6.22, 0.19, 27.18], [-7.84, 2.19, 23.83], [-7.12, -1.48, 23.34], [-5.69, -3.59, 21.9], [-6.54, 0.96, 21.88], [-5.11, -1.15, 20.69], [-8.32, 0.21, 19.99], [-9.63, -3.64, 31.27], [-10.34, -0.01, 30.69], [-7.85, -3.19, 29.31], [-10.65, -2.35, 29.14], [-8.17, -5.52, 27.78], [-8.87, -1.88, 27.18], [-10.37, 0.07, 23.99], [-9.7, -3.54, 23.56], [-8.21, -5.55, 22.15], [-9.56, -1.37, 21.87], [-8.01, -3.3, 20.48], [-11.5, -1.66, 19.97], [-12.29, -5.71, 31.27], [-12.99, -2.08, 30.69], [-10.5, -5.26, 29.31], [-13.3, -4.42, 29.14], [-10.82, -7.59, 27.78], [-11.52, -3.95, 27.18], [-13.02, -1.98, 24.15], [-12.24, -5.63, 23.74], [-10.79, -7.66, 22.25], [-12.05, -3.35, 22.03], [-10.56, -5.39, 20.7], [-13.81, -3.89, 20.07]], "largest_force_eV_per_A": 0.015}, "notes_on_the_results": {"warnings": ["MoTe₂ has few states at its Fermi level, which its faces, strain or doping can therefore move, and it's calculated without spin–orbit coupling.", "In the joined cell, through much of the slab of MoTe₂, some distances between neighbours have changed by about 0.3 Å beyond any strain, so it may no longer have the structure that is named."]}, "run_times": ["structure search with the learned potential PET-MAD and D3 (132 atoms): 222 s on 16 vCPUs (AMD EPYC).", "r²SCAN+rVV10 relaxation of a slab in our DFT code, 5 runs (60 to 132 atoms): 174 to 1,814 s each on 16 vCPUs (AMD EPYC, Intel Xeon).", "r²SCAN+rVV10 single point of a slab in our DFT code, 2 runs (132 atoms): 617 to 899 s each on 60 vCPUs (Intel Xeon).", "r²SCAN+rVV10 single point of a slab in our DFT code, 3 runs (60 to 72 atoms): 128 to 402 s each on 16 vCPUs (AMD EPYC)."]}